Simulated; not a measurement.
{"formula": "MnGeP2", "space_group": "I-42d", "property": "relaxed structure and ground state", "method": {"name": "PBEsol", "program": "dft", "in_general": "The crystal is relaxed with density functional theory in a plane-wave PAW code, using PBEsol, a GGA functional, with spin. DFT starts from a learned potential's guess (PET-MAD or PET-OMat) where that lies near the starting structure, and from the starting structure too where the guess goes far. A few collinear magnetic orders are tried wherever a moment survives, and the relaxation keeps the starting symmetry unless such an order lowers it. All this is at 0 K, for perfectly ordered crystals, without zero-point energy, spin–orbit coupling, a Hubbard U or long-range dispersion forces."}, "structure": {"cell": {"a": 5.454, "c": 10.367}, "sites": [["Mn", "4a", 0, 0, 0], ["Ge", "4b", 0, 0, 0.5], ["P", "8d", 0.2464, 0.25, 0.125]], "relaxed_in": "PBEsol", "starting_structure": "a calculated one from the Alexandria database", "before_relaxation": {"space_group": "I-42d", "cell": {"a": 5.5, "c": 10.689}, "sites": [["Mn", "4a", 0, 0, 0], ["Ge", "4b", 0, 0, 0.5], ["P", "8d", 0.2387, 0.25, 0.125]]}}, "values": {"volume_Å3_per_atom": 19.27, "density_g_per_cm3": 4.08, "formation_energy_eV_per_atom": -0.024, "band_gap_eV": 0.17, "least_direct_gap_eV": 0.29, "magnetic_order": "antiferromagnetic", "net_spin_moment_μB_per_formula_unit": 0.0, "largest_atomic_spin_moment_μB": 3.13}, "notes_on_the_results": {"notes": ["Relaxed MnGeP₂: space group I-42d, 8 atoms in the primitive cell, 19.27 Å³ per atom, 4.08 g/cm³", "Neighbours: Mn has 4 P at 2.31 Å [MnP₄ tetrahedron]. Ge has 4 P at 2.33 Å [GeP₄ tetrahedron]. P has 2 Mn at 2.31 Å and 2 Ge at 2.33 Å. The shortest Mn–Mn distance is 3.76 Å, Mn–Ge 3.76 Å and Ge–Ge 3.76 Å.", "Formation energy: −0.024 eV per atom, from α-Mn (space group I-43m, taken as ferrimagnetic, unlike the real metal), Ge (space group Fd-3m) and black P (space group Cmce; measured enthalpies usually start from red P or else from white P, which lies higher).", "Magnetism: antiferromagnetic, with no net moment. Spins are opposed in all of the Mn–Mn pairs at 3.76 Å and in none at 5.45 Å. The spins form alternating (001) layers, 2.6 Å apart. The moments within atomic spheres, whose radii are about 0.4 of each atom's shortest bond and so grow with it, are Mn ±3.13 μB.", "This is the lowest state found from 19 collinear starts. On one structure close to the final one, rougher runs with fewer k-points give the states these energies in meV per Mn, by the share of Mn–Mn pairs that are opposed: this order (all at 3.76 Å and none at 5.45 Å), −248; 3/4 at 3.76 Å and half at 5.45 Å, −183; half at 3.76 Å and all at 5.45 Å, −91; half at 3.76 Å and none at 5.45 Å, −84; parallel, 0. With each relaxed and with the full k-points, this state lies 186 meV per Mn below parallel spins. The list leaves out further states, from −28 up.", "Band gap (PBEsol): 0.17 eV, indirect, from the zone-boundary point k = (0.5, 0.5, 0.5) to the zone-boundary point k = (0, 0, 1). The least direct gap is 0.29 eV, at a point near k = (0.05, 0.01, 1). Here k is in the reciprocal axes of the conventional cell."]}, "run_times": {"this_calculation": ["The learned potential PET-OMat, first guess at the structure, which DFT may not use (8 atoms): 13 s on 4 vCPUs (AMD EPYC).", "PBEsol single point, 18 runs: from 5 s (8 atoms, 75 k-points, spin-polarised) to 24 s (8 atoms, 600 k-points, spin-polarised) on 4 vCPUs, summing to 4.0 min.", "PBEsol single point, 8 runs (16 atoms, 128 k-points, spin-polarised, light settings): 8 to 12 s each on 16 vCPUs, summing to 81 s.", "PBEsol relaxation, 3 runs (8 atoms, 245 k-points): from 9 s (6 steps) to 23 s (spin-polarised, 7 steps) on 4 vCPUs (AMD EPYC), summing to 47 s.", "PBEsol relaxation (8 atoms, 245 k-points, spin-polarised, 6 steps): 7 s on 16 vCPUs (AMD EPYC).", "PBEsol single point with band energies (8 atoms, 245 k-points, bands at 128 k-points, spin-polarised): 8 s on 16 vCPUs (AMD EPYC).", "PBEsol single point with band energies, 2 runs (8 atoms, 245 k-points, spin-polarised): 10 s (bands at 7 k-points) and 10 s (bands at 15 k-points) on 4 vCPUs (AMD EPYC).", "Together these used 47 vCPU-minutes."]}}